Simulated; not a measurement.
{"formula": "Ti5NbPt2", "space_group": "P-4m2", "property": "electric field gradients and quadrupole couplings", "method": {"name": "r²SCAN", "program": "dft", "known_error": "These runs use the DFT code's usual PAW data, as the ground state did."}, "notes": ["The gradients are for atoms at rest. Vzz is the tensor's principal value of largest size. A coupling is the size of eQVzz/h, for the isotope's tabulated quadrupole moment Q (Stone, IAEA, INDC(NDS)-0833, 2021). A site's number counts its element's sites in the structure's order.", "Spin–orbit coupling is left out, which can move the gradients at and beside Pt. In our tests it moved some heavy elements' by next to nothing, and Bi's in Bi₂Se₃ by over half.", "We haven't compared a gradient at Pt with measurement, so the known error doesn't cover it.", "The gradients are those of the magnetic state, whose order, uneven filling of the orbitals or slight distortion can give a site a gradient or an asymmetry that the structure's symmetry forbids. Where it makes a site's atoms differ, the largest is given. An NQR line leaves out the hyperfine field of that order, which would split it."], "caution": "Some of these results are doubtful; see the notes after them.", "structure": {"cell": {"a": 5.087, "c": 4.991}, "sites": [["Ti", "1a", 0, 0, 0], ["Ti", "4k", 0.2508, 0.5, 0.2463], ["Nb", "1d", 0, 0, 0.5], ["Pt", "2g", 0, 0.5, 0.7491]], "relaxed_in": "r²SCAN", "starting_structure": "a calculated one from the Open Quantum Materials Database"}, "values": {"sites": {"Ti1": {"Vzz_1e21_V_per_m2": 2.73, "asymmetry": 0.0, "isotope": "49Ti", "quadrupole_coupling_size_MHz": 16.3, "highest_NQR_line_MHz": 3.5}, "Ti2": {"Vzz_1e21_V_per_m2": 3.69, "asymmetry": 0.19, "isotope": "49Ti", "quadrupole_coupling_size_MHz": 22.0, "highest_NQR_line_MHz": 4.7}, "Nb": {"Vzz_1e21_V_per_m2": 16.6, "asymmetry": 0.0, "isotope": "93Nb", "quadrupole_coupling_size_MHz": 128, "highest_NQR_line_MHz": 21.3}, "Pt": {"Vzz_1e21_V_per_m2": 3.02, "asymmetry": 0.39, "Vzz_axis": "at right angles to c"}}}, "ground_state": {"method": "r²SCAN", "program": "dft", "energy_above_hull_meV_per_atom": 0, "magnetic_order": "antiferromagnetic"}, "notes_on_the_results": {"notes": ["By Löwdin's projections in the DFT code, Pt's d orbitals hold 8.82 electrons, and dxy + dx²−y² − (dxz + dyz)/2 − dz² is 0.00, with z along the axis of Vzz. These counts move charge from anions to cations, so they compare only between sites with like neighbours, and to about 0.03 electron. A positive imbalance makes Vzz more positive, but uneven p orbitals, which aren't counted, often outweigh it.", "The gradient at Pt is what is left of large parts that cancel.", "At Ti1, Ti2 and Nb, a coarser mesh of k-points may change the gradient by up to a quarter, or by 0.04 × 10²¹ V/m² where it is small.", "The remaining notes are on the crystal's structure and ground state.", "DFT often gives a metal weak moments that the real one lacks, so this one's may not be real."]}, "run_times": {"this_property": ["r²SCAN single point with electric field gradients (8 atoms, 3,168 k-points, spin-polarised): 3.0 min on 16 vCPUs (Intel Xeon).", "r²SCAN single point with electric field gradients on a coarser k-mesh as a check (8 atoms, 1,458 k-points, spin-polarised): 4.5 min on 4 vCPUs (Intel Xeon).", "r²SCAN single point (8 atoms, 686 k-points, spin-polarised): 71 s on 16 vCPUs (AMD EPYC).", "Together these used 84 vCPU-minutes."]}}